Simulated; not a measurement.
{"formula": "RaPb2Br6", "space_group": "P-31m", "property": "electric field gradients and quadrupole couplings", "method": {"name": "r²SCAN+rVV10", "program": "dft", "known_error": "In our tests on 74 crystals, 83 quadrupole couplings of various elements lay typically 10% from the measured ones, and within 25% four times in five, though small ones can be far off."}, "notes": ["The gradients are for atoms at rest. Vzz is the tensor's principal value of largest size. A coupling is the size of eQVzz/h, for the isotope's tabulated quadrupole moment Q (Stone, IAEA, INDC(NDS)-0833, 2021).", "Spin–orbit coupling is left out, which can move the gradients at and beside Pb. In our tests it moved some heavy elements' by next to nothing, and Bi's in Bi₂Se₃ by over half.", "We haven't compared a gradient at Ra and Pb with measurement, so the known error doesn't cover it.", "The remaining notes are on the crystal's structure and ground state.", "Nearly all the compounds of Ra from which the hull is built are copies of like elements' compounds, so a missing competing phase is likelier than usual.", "Without spin–orbit coupling, the gap in r²SCAN+rVV10 of a halide of Tl or Pb is typically about 10% too narrow.", "With spin–orbit coupling a gap in r²SCAN+rVV10 is usually too narrow, so it needn't be nearer the real one than the gap without."], "structure": {"cell": {"a": 7.696, "c": 7.024}, "sites": [["Ra", "1a", 0, 0, 0], ["Pb", "2d", "1/3", "2/3", 0.5], ["Br", "6k", 0.3619, 0, 0.2515]], "relaxed_in": "r²SCAN+rVV10", "starting_structure": "a guess, made by putting other elements into another crystal's structure, with its cell estimated from like compounds, by learned potentials and a fit to DFT's volumes"}, "values": {"sites": {"Ra": {"Vzz_1e21_V_per_m2": 4.39, "asymmetry": 0.0}, "Pb": {"Vzz_1e21_V_per_m2": 0.83, "asymmetry": 0.0}, "Br": {"Vzz_1e21_V_per_m2": -12.2, "asymmetry": 0.16, "Vzz_axis": "at 84° to its shortest bond (to Pb)", "isotope": "79Br", "quadrupole_coupling_size_MHz": 91.4, "highest_NQR_line_MHz": 45.9}}}, "ground_state": {"method": "r²SCAN+rVV10", "program": "dft", "energy_above_hull_meV_per_atom": 79, "magnetic_order": "none"}, "notes_on_the_results": {"notes": ["By Löwdin's projections, Br's p orbital along the axis of Vzz holds 1.91 electrons, and the two across it 1.76 each on average. These counts move charge from anions to cations, so they compare only between sites with like neighbours, and to about 0.03 electron. In our tests an imbalance of under 0.2 electron followed the gradient poorly."]}, "run_times": {"this_property": ["r²SCAN+rVV10 single point with electric field gradients (9 atoms, 150 k-points): 41 s on 4 vCPUs (Intel Xeon).", "r²SCAN+rVV10 single point (9 atoms, 150 k-points): 51 s on 4 vCPUs (Intel Xeon).", "Together these used 6.1 vCPU-minutes."]}}